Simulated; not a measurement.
{"formula": "BaCaMnSe3", "space_group": "Cmcm", "property": "magnetic ground state among collinear orders", "method": {"name": "r²SCAN+rVV10", "program": "dft", "known_error": "On insulators without a U in our tests, it told rightly whether a magnet has a net moment or is an antiferromagnet in 124 of 135, missed measured ordered moments by 0.4 μB on average, and gave an order to 9 of 22 that really have none. Its competing phases and elements may have used any of our builds. Put on one zero, their energies agreed within 0.13 meV per atom in nine of ten, but about one magnetic run in fifty ended in another state."}, "notes": ["The moments are spins alone, and a site's is that within a sphere whose radius is about 0.4 of its atom's shortest bond.", "A label such as Se2 counts that element's sites, in the structure's order.", "Without a U, the gap in r²SCAN+rVV10 of a compound with moments on an open d shell can be several times too narrow."], "caution": "Some of these results are doubtful; see the notes after them.", "values": {"magnetic_order": "antiferromagnetic", "kind_of_order_is_decided_in_this_method": true, "net_moment_μB_per_formula_unit": 0.0, "site_moments_μB": {"Mn": [4.14, -4.14], "Se2": [0.04, -0.04]}, "list_of_orders": [{"order": "the ground state's order (spins opposed in all of the Mn–Mn pairs at 4.30 Å, none at 5.53 Å and half at 7.38 Å)", "energy_meV_per_magnetic_atom": -53}, {"order": "spins opposed in all of the Mn–Mn pairs at 4.30 Å, half at 5.53 Å and half at 7.38 Å", "energy_meV_per_magnetic_atom": -50}, {"order": "spins opposed in all of the Mn–Mn pairs at 4.30 Å, all at 5.53 Å and half at 7.38 Å", "energy_meV_per_magnetic_atom": -46}, {"order": "spins opposed in none of the Mn–Mn pairs at 4.30 Å, all at 5.53 Å and all at 7.38 Å", "energy_meV_per_magnetic_atom": -24}, {"order": "parallel spins", "energy_meV_per_magnetic_atom": 0}]}, "structure": {"cell": {"a": 4.281, "b": 14.117, "c": 10.916}, "sites": [["Ba", "4c", 0, 0.2519, 0.25], ["Ca", "4a", 0, 0, 0], ["Mn", "4c", 0, 0.5313, 0.25], ["Se", "4c", 0, 0.9307, 0.25], ["Se", "8f", 0, 0.3635, 0.5675]], "relaxed_in": "r²SCAN+rVV10", "starting_structure": "a calculated one from the Open Quantum Materials Database"}, "ground_state": {"method": "r²SCAN+rVV10", "program": "dft", "energy_above_hull_meV_per_atom": 24}, "notes_on_the_results": {"notes": ["By their coarse meshes of k-points, the list's energies can be several meV off.", "In a separate calculation of its elastic constants at 0 K, a strain lowered the structure's energy, so it came out mechanically unstable. These values are for it undistorted.", "Spins are opposed in all of the Mn–Mn pairs at 4.28 Å and in none at 5.53 Å. The spins form alternating (110) layers, 4.1 Å apart.", "This is the lowest state found from nine collinear starts. The list's distances and energies, per Mn, are from rougher runs with fewer k-points, on the structure relaxed from parallel spins. With the two compared states relaxed and with the full k-points, this state lies 55 meV per Mn below parallel spins. The list leaves out further states, from −24 up."]}}